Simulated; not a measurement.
{"step": "SiHCl3* → SiHCl2* + Cl*", "covered_by": "Cl*, 7 in the cell, or 7.2 a nm²", "face": "CsCl-type RuSi(110)", "about": "Part of a network of reactions for the thermal atomic layer deposition of RuSi on itself. The slab was cut from the crystal at rev-vdW-DF2's lattice (a = 2.931 Å), and is 6.3 Å thick, with its lowest 50% of atoms held and Ru and Si outermost. In rev-vdW-DF2 it had the lowest surface energy of 8 endings of 5 low-index faces that aren't polar, each in its smallest cell, at chemical potentials midway between those of the film's equilibria with its two neighbouring solids. In rev-vdW-DF2's tests of this slab with Cl, CO and an adatom, a finer k-mesh than the energies' moved an energy of adsorption by up to 0.03 eV (1.5%), a wider cell (where the site was the same) by 0.02 eV (1.1%), and more held layers by 0.04 eV (2.2%), where the percentages are of those energies' mean size. The film is taken to be this form of the crystal, though it may grow in another, or be amorphous.", "method": "Plane-wave PAW DFT in our DFT code. rev-vdW-DF2 made the structures and vibrations, from starts that learned potentials proposed, and r²SCAN+rVV10, optB88-vdW and RPBE are single points on those structures. optB88-vdW is close kin to rev-vdW-DF2, so their agreement shows little. RPBE has no dispersion, so it binds large fragments too weakly, to the slab and to each other. A star marks what is adsorbed. Energies are electronic, with no zero-point energy unless they say so. PET-MAD ran with D3 dispersion. The slab is Ru32Si32, with its lowest 32 atoms held, in a cell of 0.97 nm² by 25 Å, with a dipole correction. Its k-mesh is 2×2 shifted for structures and 3×3 for energies, which are extrapolated from a Gaussian smearing of 0.2 eV. Each energy had a search for lower electronic states. rev-vdW-DF2's also tested for a magnet, and the other methods have spin only where it found one. In a bond or a structure the slab's atoms are marked (s) and the layer's (l), and z is from the slab's highest atom under the layer alone. Atoms count as bonded within 1.22 times the sum of their covalent radii plus 0.1 Å, and hollows of different stacking aren't told apart. Wavenumbers are with the slab held still, so by the reduced mass the stretch of a bond to one of its atoms is too low, by up to about half where that atom is much the lighter. The layer is held still too, so the stretch of a heavy atom's bond to one of its light atoms can be several times too low. The layer's copies are spectators, and whatever the equation names is added to them. Every structure has that same count, which stay whole on the slab but are arranged anew, and its energy is taken against the layer alone, as its own search arranged it, which needn't be the lowest way. What is added can squeeze the spectators into the rest of a small cell, which can cost more than on a wide face at this coverage. Only a metal atom that is added, bare or in a complex, may bond to spectators, and not if one of its ligands is their like. Any other bond to one counts as another species, and so as another step. Whether such a layer would form, or last at a process's temperature, isn't tested here. Each reactant and product is at its lowest found, in a cell of its own with the whole layer. But SiHCl3* was sought by landing the free molecule, so a lower form may lie behind a barrier. A path may pass through such a form, and the values still count from the given one.", "the_layer_alone_in_rev-vdW-DF2": {"copies_by_their_bonds": {"Cl to 1 Ru and 1 Si": 4, "Cl to 1 Ru": 1, "Cl to 2 Ru and 1 Si": 1, "Cl to 1 Si": 1}}, "search": "The learned potential PET-MAD began 18 scans and 40 guesses with the bonds half made, tried tops in 128 further arrangements of the spectators, and refined the lowest. DFT tried 2 of its lowest paths, and a lower one may exist. Moves between sites, of the spectators too, are taken to be faster than the step.", "known_errors": ["Against 15 barriers of small molecules on Ru, Rh, Ir and NiAl, derived from measurements (three are those of functionals that match molecular beams, one of them RPBE), the mean absolute error was 0.41 eV (46% of the mean size) in rev-vdW-DF2, 0.50 (55%) in r²SCAN+rVV10, 0.35 (39%) in optB88-vdW and 0.16 (18%) in RPBE. On average rev-vdW-DF2 put the 7 from the gas 0.56 eV (77%) too low, the 5 splittings on the surface 0.29 eV (31%) too low and the 3 recombinations 0.28 eV (22%) too high. In rev-vdW-DF2, 29 differences between them of over 0.2 eV (0.87 on average) were 58% off, and 86% had the right sign. So rev-vdW-DF2 missed our pass mark (0.2 eV and 25%, with differences under 50% off and 85% right in sign). RPBE met it. Trends between faces are barely tested. No measured case had a halogen, a precursor or a large ligand, or was on Mo or a silicide.", "That check is of clean faces. Among spectators only two values were checked, water's binding among O on Ru and CO's barrier to burning among O on Rh (with 0.44 of a layer, against the measured 0.5), and the mean absolute error was 0.18 eV (20% of the mean size) in rev-vdW-DF2, 0.33 (37%) in r²SCAN+rVV10, 0.18 (21%) in optB88-vdW and 0.27 (30%) in RPBE. These are too few for a pass.", "A lower arrangement may exist. A fragment that is no step's reactant has seldom had such a start.", "Of 161 random states and tops on covered faces, a search twice as long from another seed found one lower by over 0.1 eV for 29 (18%), by 1.12 eV at most, and only a higher one for 25. It found one for 1 of the 2 that had none.", "In 14 random cases with no spin in the narrower cells, VASP's r²SCAN+rVV10 gave the saddles' heights over their two ends within 0.008 eV of this program's on average (1.0% of their mean size), and 0.04 eV at worst."], "outcome": "The top is a saddle that was converged on DFT's forces, with a negative curvature along its mode. DFT relaxations from its two sides gave the structures before and after it. Those could stop at 0.05 eV/Å, so either may be a shelf and no true minimum. It's the highest point of a path of several stages, not all of which DFT followed.", "top_above_the_reactants_eV": {"covered": {"rev-vdW-DF2": 1.6, "r²SCAN+rVV10": 1.7, "optB88-vdW": 1.7, "RPBE": 2.73, "range": "1.13 eV, 58% of their mean size (0.10 eV without RPBE)"}, "clean": {"rev-vdW-DF2": 0.62, "r²SCAN+rVV10": 0.69, "optB88-vdW": 0.66, "RPBE": 0.96}}, "top_above_the_free_molecule_eV": {"covered": {"rev-vdW-DF2": 1.22, "r²SCAN+rVV10": 1.29, "optB88-vdW": 1.18, "RPBE": 2.98, "range": "1.80 eV, 108% of their mean size (0.11 eV without RPBE)", "signs": "agree"}, "clean": {"rev-vdW-DF2": 0.23, "r²SCAN+rVV10": 0.17, "optB88-vdW": 0.23, "RPBE": 1.49}}, "top_above_the_products_eV": {"clean": {"rev-vdW-DF2": 1.68, "r²SCAN+rVV10": 1.71, "optB88-vdW": 1.58, "RPBE": 1.83}}, "reaction_energy_eV": {"clean": {"rev-vdW-DF2": -1.06, "r²SCAN+rVV10": -1.02, "optB88-vdW": -0.92, "RPBE": -0.87}}, "rise_of_the_top_from_the_clean_face_eV": {"rev-vdW-DF2": 0.99, "r²SCAN+rVV10": 1.12, "optB88-vdW": 0.94, "RPBE": 1.48, "range": "0.54 eV, 48% of their mean size (0.18 eV without RPBE)", "signs": "agree"}, "rates": {"about": "By transition-state theory, at kT/h over the highest in free energy of the top and the two sides, with no tunnelling, diffusion or count of equivalent paths. Where two fragments meet, a constant is per site, and is to be multiplied by both coverages. The adsorbate's atoms vibrate harmonically on a rigid slab, with imaginary modes and those under 50 cm⁻¹ raised to that, which understates the entropy of what is loosely bound. They leave out the layer's own vibrations and the entropy of its arrangements.", "°C": [200, 300, 400]}, "in_rev-vdW-DF2": {"apart": {"SiHCl3*": "it lies clear of the slab", "Cl*": "Cl to 2 Ru and 1 Si", "SiHCl2*": "Si to 2 Ru; H to 1 Ru"}, "along_the_path": {"before": {"eV_against_the_top_on_the_structures_mesh": -1.49, "parting_Si2–Cl4_Å": 2.12, "bonded": "Cl to 1 Ru"}, "top": {"eV_against_the_top_on_the_structures_mesh": 0.0, "parting_Si2–Cl4_Å": 2.38, "bonded": "Si to 1 Ru; Cl to 1 Ru"}, "after": {"eV_against_the_top_on_the_structures_mesh": -0.52, "parting_Si2–Cl4_Å": 3.02, "bonded": "Si to 1 Ru and 1 Si; Cl to 2 Ru and 1 Si"}}, "at_the_top": {"bonds_to_the_slab_Å": {"Si2–Ru(s)": [2.84], "Cl4–Ru(s)": [2.49]}, "own_bonds_Å": {"Cl1–Si2": 2.06, "Si2–H3": 1.5, "Si2–Cl4": 2.38, "Si2–Cl5": 2.06}, "bader_charge_e": -0.12, "bader_charges_e": {"Cl1": -0.7, "Si2": 2.36, "H3": -0.58, "Cl4": -0.51, "Cl5": -0.69}, "work_function_eV": {"the_layer_alone": 5.92, "with_it": 6.06}, "wavenumbers_cm-1": "146i 59 75 92 97 146 168 185 217 251 462 537 702 762 2064", "to_the_nearest_spectators_Å": ["Cl1–Cl(l) 3.10", "Cl4–Cl(l) 3.20", "Cl5–Cl(l) 3.33"]}}, "notes": ["SiHCl3* is bound differently on the clean face (Cl to 1 Ru (×2)), so the two faces' values are of unlike states.", "On the clean face, the reactants are still whole on both sides of the saddle, so it only changes how they're bound.", "In RPBE the reactant lies above the free molecule at this structure, so barriers and rates from that state mean little there."], "doubts": ["Some of these results are doubtful; see the notes after them."], "notes_on_the_results": {"doubts": ["In rev-vdW-DF2 2 of 5 starts of SiHCl3* on the clean face didn't stay as they were. The lowest of those became SiCl3* + H*, 0.90 eV below the given state, which may be short-lived.", "On PET-MAD 36 of 112 starts of SiHCl3* on the clean face broke up, so it may split as it lands. Its state is only the lowest that stayed whole.", "In rev-vdW-DF2 1 of 5 starts of SiHCl2* didn't stay as they were. The lowest of those bonded to a spectator, or changed or pushed off one, 0.12 eV above the given state.", "The top, with the layer, moves an atom of the slab by about 0.79 Å, so it doesn't simply lie on the face as that was cut."]}, "run_times": ["a search for a fragment's layers with the learned potential PET-MAD (80 atoms): 1,948 s on 16 vCPUs (AMD EPYC).", "anneals by molecular dynamics, and relaxations with a learned potential, and not DFT (71 atoms): 162 s on one shared H100.", "relaxations with a learned potential, and not DFT (71 atoms): 2 s on one shared H100.", "rev-vdW-DF2 relaxation of a slab in our DFT code, 5 runs (71 atoms): 51 to 118 s each on 16 vCPUs (AMD EPYC, Intel Xeon).", "rev-vdW-DF2 single point on a slab in our DFT code, with a search for lower electronic states, 4 runs (71 to 76 atoms): 20 to 295 s each on 16 vCPUs (AMD EPYC, Intel Xeon).", "a search for a fragment's poses with the learned potential PET-MAD (69 atoms): 406 s on 16 vCPUs (AMD EPYC).", "a search for a step's saddles with the learned potential PET-MAD, 2 runs (69 to 76 atoms): 1,872 s each on 16 vCPUs (AMD EPYC).", "a search for a fragment's poses among spectators with the learned potential PET-MAD (76 atoms): 508 s on 16 vCPUs (Intel Xeon).", "rev-vdW-DF2 search for a saddle and its ends in our DFT code, with the learned potential PET-MAD choosing the steps (76 atoms): 2,135 s on 16 vCPUs (Intel Xeon).", "r²SCAN+rVV10 single point on a slab in our DFT code, with a search for lower electronic states, 2 runs (71 to 76 atoms): 83 to 140 s each on 16 vCPUs (AMD EPYC, Intel Xeon).", "optB88-vdW single point on a slab in our DFT code, with a search for lower electronic states, 2 runs (71 to 76 atoms): 33 to 53 s each on 16 vCPUs (AMD EPYC, Intel Xeon).", "RPBE single point on a slab in our DFT code, with a search for lower electronic states, 2 runs (71 to 76 atoms): 21 to 23 s each on 16 vCPUs (AMD EPYC).", "rev-vdW-DF2 force constants of an adsorbate by finite differences in our DFT code (76 atoms): 416 s on 16 vCPUs (Intel Xeon)."]}